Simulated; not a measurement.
{"formula": "CsPbCl3", "space_group": "Pnma", "property": "electric field gradients and quadrupole couplings", "method": {"name": "r²SCAN+rVV10", "program": "dft", "known_error": "In our tests on 74 crystals, 83 quadrupole couplings of various elements lay typically 10% from the measured ones, and within 25% four times in five, though small ones can be far off."}, "notes": ["The gradients are for atoms at rest. Vzz is the tensor's principal value of largest size. A coupling is the size of eQVzz/h, for the isotope's tabulated quadrupole moment Q (Stone, IAEA, INDC(NDS)-0833, 2021). A site's number counts its element's sites in the structure's order.", "Spin–orbit coupling is left out, which can move the gradients at and beside Pb. In our tests it moved some heavy elements' by next to nothing, and Bi's in Bi₂Se₃ by over half.", "We haven't compared a gradient at Pb with measurement, so the known error doesn't cover it.", "The remaining notes are on the crystal's structure and ground state.", "Without spin–orbit coupling, the gap in r²SCAN+rVV10 of a halide of Tl or Pb is typically about 10% too narrow.", "With spin–orbit coupling a gap in r²SCAN+rVV10 is usually too narrow, so it needn't be nearer the real one than the gap without."], "structure": {"cell": {"a": 8.013, "b": 11.23, "c": 7.682}, "sites": [["Cs", "4c", 0.0592, 0.25, 0.4824], ["Pb", "4a", 0, 0, 0], ["Cl", "4c", 0.4925, 0.25, 0.5655], ["Cl", "8d", 0.2011, 0.5343, 0.6971]], "relaxed_in": "r²SCAN+rVV10", "starting_structure": "a calculated one from the Open Quantum Materials Database"}, "values": {"sites": {"Cs": {"Vzz_1e21_V_per_m2": 2.84, "asymmetry": 0.51, "isotope": "133Cs", "quadrupole_coupling_size_MHz": 0.236, "highest_NQR_line_MHz": 0.049}, "Pb": {"Vzz_1e21_V_per_m2": 1.25, "asymmetry": 0.45}, "Cl1": {"Vzz_1e21_V_per_m2": 8.15, "asymmetry": 0.12, "Vzz_axis": "along b (towards a neighbouring Pb)", "isotope": "35Cl", "quadrupole_coupling_size_MHz": 16.1, "highest_NQR_line_MHz": 8.07}, "Cl2": {"Vzz_1e21_V_per_m2": 7.8, "asymmetry": 0.03, "Vzz_axis": "at 12° to its shortest bond (to Pb)", "isotope": "35Cl", "quadrupole_coupling_size_MHz": 15.4, "highest_NQR_line_MHz": 7.71}}}, "ground_state": {"method": "r²SCAN+rVV10", "program": "dft", "energy_above_hull_meV_per_atom": 10, "magnetic_order": "none"}, "notes_on_the_results": {"notes": ["By Löwdin's projections, Cl1's p orbital along the axis of Vzz holds 1.71 electrons, and the two across it 1.88 each on average; Cl2's p orbital along the axis of Vzz holds 1.72 electrons, and the two across it 1.88 each on average. These counts move charge from anions to cations, so they compare only between sites with like neighbours, and to about 0.03 electron. In our tests an imbalance of under 0.2 electron followed the gradient poorly."]}, "run_times": {"this_property": ["r²SCAN+rVV10 single point with electric field gradients (20 atoms, 72 k-points): 15 s on 16 vCPUs (AMD EPYC).", "r²SCAN+rVV10 single point (20 atoms, 72 k-points): 19 s on 16 vCPUs (AMD EPYC).", "Together these used 9.1 vCPU-minutes."]}}